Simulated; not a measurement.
{"formula": "Sr2ScAg3Sb4", "space_group": "P-4m2", "property": "electric field gradients and quadrupole couplings", "method": {"name": "r²SCAN+rVV10", "program": "dft", "known_error": "In our tests on 74 crystals, 83 quadrupole couplings of various elements lay typically 10% from the measured ones, and within 25% four times in five, though small ones can be far off."}, "notes": ["The gradients are for atoms at rest. Vzz is the tensor's principal value of largest size. A coupling is the size of eQVzz/h, for the isotope's tabulated quadrupole moment Q (Stone, IAEA, INDC(NDS)-0833, 2021). A site's number counts its element's sites in the structure's order.", "Spin–orbit coupling is left out, which can move the gradients at and beside Sb. In our tests it moved some heavy elements' by next to nothing, and Bi's in Bi₂Se₃ by over half."], "caution": "Some of these results are doubtful; see the notes after them.", "values": {"sites": {"Sr": {"Vzz_1e21_V_per_m2": 0.31, "asymmetry": 0.7, "isotope": "87Sr", "quadrupole_coupling_size_MHz": 2.27, "highest_NQR_line_MHz": 0.363}, "Sc": {"Vzz_1e21_V_per_m2": -0.34, "asymmetry": 0.0, "isotope": "45Sc", "quadrupole_coupling_size_MHz": 1.82, "highest_NQR_line_MHz": 0.39}, "Ag1": {"Vzz_1e21_V_per_m2": 1.81, "asymmetry": 0.0}, "Ag2": {"Vzz_1e21_V_per_m2": -2.11, "asymmetry": 0.21}, "Sb1": {"Vzz_1e21_V_per_m2": -21.1, "asymmetry": 0.0, "Vzz_axis": "along c", "isotope": "121Sb", "quadrupole_coupling_size_MHz": 278, "highest_NQR_line_MHz": 83.3}, "Sb2": {"Vzz_1e21_V_per_m2": -22.6, "asymmetry": 0.0, "Vzz_axis": "along c", "isotope": "121Sb", "quadrupole_coupling_size_MHz": 296, "highest_NQR_line_MHz": 88.9}, "Sb3": {"Vzz_1e21_V_per_m2": -16.3, "asymmetry": 0.64, "Vzz_axis": "at right angles to c", "isotope": "121Sb", "quadrupole_coupling_size_MHz": 214, "highest_NQR_line_MHz": 60.0}}}, "structure": {"cell": {"a": 4.776, "c": 11.686}, "sites": [["Sr", "2g", 0, 0.5, 0.2735], ["Sc", "1a", 0, 0, 0], ["Ag", "1b", 0.5, 0.5, 0], ["Ag", "2g", 0, 0.5, 0.6314], ["Sb", "1c", 0.5, 0.5, 0.5], ["Sb", "1d", 0, 0, 0.5], ["Sb", "2g", 0, 0.5, 0.8622]], "relaxed_in": "r²SCAN+rVV10", "starting_structure": "a calculated one from the Alexandria database"}, "ground_state": {"method": "r²SCAN+rVV10", "program": "dft", "energy_above_hull_meV_per_atom": 133, "magnetic_order": "none"}, "notes_on_the_results": {"notes": ["By Löwdin's projections, Sb1's p orbital along the axis of Vzz holds 1.40 electrons, and the two across it 1.14 each on average; Sb2's p orbital along the axis of Vzz holds 1.41 electrons, and the two across it 1.14 each on average; Sb3's p orbital along the axis of Vzz holds 1.42 electrons, and the two across it 1.34 each on average. These counts move charge from anions to cations, so they compare only between sites with like neighbours, and to about 0.03 electron. In our tests such counts followed large changes of a gradient, but not always those of about 10%.", "At Sr, Sc, Ag1 and Ag2, a coarser mesh of k-points may change the gradient by up to a quarter, or by 0.04 × 10²¹ V/m² where it is small."]}, "run_times": {"this_property": ["r²SCAN+rVV10 single point with electric field gradients, 2 runs (10 atoms): 28 s (726 k-points) and 39 s (1,440 k-points) on 16 vCPUs (Intel Xeon).", "r²SCAN+rVV10 single point (10 atoms, 384 k-points): 89 s on 4 vCPUs (Intel Xeon).", "Together these used 24 vCPU-minutes."]}}